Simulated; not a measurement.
{"formula": "LiSrPO4", "space_group": "P6_1", "property": "phonon spectrum", "method": {"name": "harmonic phonons by finite displacements in r²SCAN", "program": "The DFT code for the forces and phonopy 4.13 for the dynamical matrices, with our own scripts for the force constants, their interpolation and the sums", "known_error": "In our tests of r²SCAN on insulators without moments, the highest optical frequency at Γ, without any longitudinal shift, was typically 1.3% from the measured one (91 crystals) and the entropy at 298 K 1.2% (62), with nine in ten within about 6 and 4%, but one soft polar mode was 30% too low. Those tests had phonopy's usual interpolation, and not this one, which hasn't been tested against measurement. It's least sure for the softest sound waves, which it can make too stiff or too soft, and so for the displacements, above all in layers, chains or molecules."}, "notes": ["The force constants are from frozen waves at 4 distinct wavevectors, on a superlattice that is at least 9 Å across.", "The LO–TO splitting is from Born charges and ε∞ found by perturbation theory with r²SCAN.", "The optical frequencies at Γ are without the shift of the longitudinal modes.", "On a superlattice under 10 Å across the displacements may be off by 5% or more, since it has few of the long waves on which they rest.", "The sums over the modes are given whether or not the crystal survives to each temperature, and leave out anharmonicity and thermal expansion.", "An instability between the calculated wavevectors could be missed, as could a weak one to a uniform strain.", "The Debye temperature is that of a Debye spectrum with the same mean frequency, and can lie far from the usual one, which rests on the sound waves.", "The remaining notes are on the crystal's structure and ground state.", "The gap in r²SCAN is typically 20 to 30% too narrow, by our tests."], "values": {"has_imaginary_modes": false, "highest_frequency_cm-1": 1115, "optical_frequencies_at_gamma_cm-1": [48, 49, 49, 52, 78, 78, 80, 88, 88, 90, 95, 95, 113, 117, 117, 120, 124, 124, 139, 147, 147, 150, 150, 157, 157, 161, 165, 176, 176, 181, 186, 187, 187, 192, 201, 201, 211, 211, 215, 221, 242, 242, 246, 246, 251, 269, 281, 281, 288, 288, 289, 373, 375, 386, 386, 396, 399, 399, 401, 401, 412, 412, 412, 418, 429, 429, 433, 433, 434, 467, 468, 468, 468, 469, 469, 527, 529, 529, 534, 534, 536, 563, 567, 567, 570, 570, 571, 573, 586, 586, 586, 586, 587, 618, 631, 631, 631, 631, 631, 940, 941, 941, 941, 941, 941, 997, 998, 998, 999, 999, 1000, 1019, 1027, 1027, 1030, 1033, 1033, 1036, 1104, 1107, 1107, 1113, 1113], "highest_longitudinal_frequency_at_gamma_cm-1": 1115, "frequencies_at_zone_boundary_cm-1": {"A": [25, 25, 26, 26, 42, 42, 68, 68, 70, 70, 91, 91, 95, 95, 114, 114, 120, 120, 122, 122, 125, 125, 146, 146, 152, 152, 159, 159, 165, 165, 178, 178, 181, 181, 191, 191, 199, 199, 205, 205, 218, 218, 241, 241, 244, 244, 249, 249, 274, 274, 286, 286, 289, 289, 377, 377, 395, 395, 397, 397, 404, 404, 406, 406, 416, 416, 429, 429, 432, 432, 434, 434, 467, 467, 468, 468, 469, 469, 528, 528, 532, 532, 536, 536, 566, 566, 568, 568, 571, 571, 586, 586, 586, 586, 587, 587, 631, 631, 631, 631, 631, 631, 941, 941, 941, 941, 941, 941, 997, 997, 999, 999, 1000, 1000, 1025, 1025, 1030, 1030, 1035, 1035, 1105, 1105, 1110, 1110, 1114, 1114], "M": [56, 61, 76, 76, 87, 88, 91, 95, 101, 104, 107, 108, 119, 120, 122, 126, 128, 131, 134, 134, 138, 142, 143, 147, 148, 158, 159, 160, 165, 169, 178, 180, 183, 186, 188, 190, 195, 200, 202, 203, 206, 206, 218, 219, 226, 226, 231, 232, 242, 245, 259, 260, 266, 267, 357, 358, 366, 366, 371, 372, 405, 405, 407, 408, 415, 415, 416, 417, 429, 430, 443, 443, 464, 465, 468, 468, 480, 481, 514, 515, 525, 525, 551, 552, 571, 571, 576, 577, 582, 584, 588, 588, 591, 592, 597, 597, 622, 624, 631, 633, 644, 644, 946, 946, 948, 948, 948, 948, 1012, 1012, 1014, 1015, 1028, 1029, 1035, 1035, 1043, 1044, 1049, 1050, 1066, 1074, 1078, 1083, 1090, 1090], "L": [59, 59, 76, 76, 88, 88, 93, 93, 102, 102, 107, 107, 120, 120, 123, 123, 131, 131, 134, 134, 139, 139, 144, 144, 155, 155, 160, 160, 167, 167, 179, 179, 184, 184, 190, 190, 197, 197, 203, 203, 206, 206, 219, 219, 226, 226, 231, 231, 244, 244, 260, 260, 266, 266, 358, 358, 366, 366, 372, 372, 405, 405, 408, 408, 415, 415, 416, 416, 429, 429, 443, 443, 465, 465, 468, 468, 481, 481, 514, 514, 525, 525, 551, 551, 571, 571, 577, 577, 583, 583, 588, 588, 592, 592, 597, 597, 623, 623, 632, 632, 644, 644, 946, 946, 948, 948, 948, 948, 1012, 1012, 1015, 1015, 1029, 1029, 1035, 1035, 1044, 1044, 1049, 1049, 1069, 1069, 1081, 1081, 1090, 1090]}, "dispersion_cm-1": {"(ζ, 0, 0)": {"ζ = 0": [0, 0, 0, 48, 49, 49, 51, 78, 79, 80, 88, 88, 90, 95, 95, 113, 117, 117, 120, 124, "…", 1104, 1104, 1107, 1107, 1113, 1114], "ζ = 1/4*": [55, 61, 64, 66, 74, 76, 81, 88, 90, 96, 99, 101, 108, 113, 115, "…", 1088, 1091, 1093, 1100, 1100], "ζ = 1/2": [56, 61, 76, 76, 87, 88, 91, 95, 101, 104, 107, 108, 119, 120, 122, "…", 1074, 1078, 1083, 1090, 1090]}, "(ζ, ζ, 0)": {"ζ = 0": [0, 0, 0, 48, 49, 49, 51, 78, 79, 80, 88, 88, 90, 95, 95, 113, 117, 117, 120, 124, "…", 1104, 1104, 1107, 1107, 1113, 1114], "ζ = 1/3*": [71, 74, 74, 75, 77, 77, 81, 97, 97, 100, 106, 106, 118, 118, 120, 133, 133, 133, 139, 139, 139, 147, 147, "…", 1057, 1057, 1061, 1061, 1064, 1070, 1070, 1076], "ζ = 1/2": [56, 61, 76, 76, 87, 88, 91, 95, 101, 104, 107, 108, 119, 120, 122, "…", 1074, 1078, 1083, 1090, 1090]}, "(0, 0, ζ)": {"ζ = 0": [0, 0, 0, 48, 49, 49, 52, 78, 78, 80, 88, 88, 90, 95, 95, 113, 117, 117, 124, 124, 125, 146, 147, 147, "…", 1036, 1104, 1107, 1107, 1113, 1113, 1115], "ζ = 1/4*": [13, 13, 21, 37, 38, 59, 61, 62, 76, 78, 87, 92, 94, 96, 104, "…", 1106, 1109, 1111, 1114, 1115], "ζ = 1/2": [25, 25, 26, 26, 42, 42, 68, 68, 70, 70, 91, 91, 95, 95, 114, 114, 119, 119, 122, 122, 125, 125, 146, 146, 152, 152, 159, 159, 165, 165, "…", 1030, 1030, 1035, 1035, 1105, 1105, 1110, 1110, 1114, 1114]}}, "density_of_states": {"bin_width_cm-1": 100, "percent_of_modes": [8, 22, 13, 5, 14, 14, 5, 0, 0, 5, 14, 1]}, "mean_frequency_cm-1": 455, "mean_frequency_by_element_cm-1": {"Li": 449, "Sr": 131, "P": 642, "O": 491}, "debye_temperature_of_the_mean_frequency_K": 873, "widest_gap_cm-1": 295, "branch_groups": [{"branches": 54, "range_cm-1": [0, 289], "kinetic_energy_percent": {"O": 53, "Sr": 33, "P": 11}}, {"branches": 24, "range_cm-1": [357, 481], "kinetic_energy_percent": {"O": 53, "Li": 44}}, {"branches": 6, "range_cm-1": [514, 552], "kinetic_energy_percent": {"O": 48, "Li": 41, "P": 10}}, {"branches": 12, "range_cm-1": [563, 599], "kinetic_energy_percent": {"O": 71, "P": 21}}, {"branches": 6, "range_cm-1": [618, 645], "kinetic_energy_percent": {"O": 49, "Li": 40, "P": 11}}, {"branches": 6, "range_cm-1": [940, 948], "kinetic_energy_percent": {"O": 98}}, {"branches": 18, "range_cm-1": [997, 1115], "kinetic_energy_percent": {"O": 57, "P": 43}}], "zero_point_energy_meV_per_atom": 84.6, "vibrational_free_energy_meV_per_atom": {"50 K": 84, "100 K": 83, "200 K": 74, "298 K": 59, "600 K": -21, "1000 K": -178}, "vibrational_entropy_J_per_K_mol_atoms": {"50 K": 1.3, "100 K": 4.9, "200 K": 12.0, "298 K": 18.0, "600 K": 31.7, "1000 K": 43.4}, "isochoric_heat_capacity_J_per_K_mol_atoms": {"50 K": 3.0, "100 K": 7.4, "200 K": 13.3, "298 K": 16.9, "600 K": 21.9, "1000 K": 23.7}, "isochoric_specific_heat_at_298_K_J_per_g_K": 0.625, "mean_on_site_force_constant_N_per_m": {"Li": 89, "Sr": 111, "P": 1023, "O": 324}, "rms_displacement_along_one_axis_at_298_K_Å": {"Li": 0.108, "Sr": 0.091, "P": 0.074, "O": 0.103}, "rms_displacement_along_one_axis_at_0_K_Å": {"Li": 0.079, "Sr": 0.042, "P": 0.041, "O": 0.061}, "rms_displacement_by_axis_at_298_K_Å": {"Li": {"c": 0.117, "perpendicular to c": 0.103}, "Sr": {"c": 0.081, "perpendicular to c": 0.096}, "P": {"c": 0.073, "perpendicular to c": 0.074}, "O": {"c": 0.103, "perpendicular to c": 0.103}}}, "structure": {"cell": {"a": 4.99, "c": 24.661}, "sites": [["Li", "6a", 0.2802, 0.6108, 0], ["Sr", "6a", 0.0013, 0.0116, 0.3905], ["P", "6a", 0.2918, 0.6801, 0.8005], ["O", "6a", 0.0269, 0.3389, 0.3055], ["O", "6a", 0.0949, 0.6003, 0.1776], ["O", "6a", 0.1032, 0.7499, 0.4742], ["O", "6a", 0.1911, 0.6155, 0.0771]], "relaxed_in": "r²SCAN", "starting_structure": "a calculated one from the Materials Cloud three-dimensional crystals database, as copied in the data set Massive Atomic Diversity"}, "ground_state": {"method": "r²SCAN", "program": "dft", "energy_above_hull_meV_per_atom": 13, "magnetic_order": "none"}, "notes_on_the_results": {"notes": ["For the interpolation, each force constant, apart from the dipoles' part, which is summed by Ewald's method, is shared among its pair's periodic images, with weights that fall as the seventh power of their distance, and the shares are then adjusted to meet Born and Huang's conditions of rotational invariance and zero stress. That leaves the modes at the superlattice's own wavevectors as they were calculated.", "The zone's boundary is listed only where a wave doubles the cell. The softest mode there has 48% of its kinetic energy on Sr, 33% on O and 16% on P, and moves the atoms mostly perpendicular to c.", "The dispersion's lines are in the reciprocal axes of the conventional cell, and run from Γ up to the wave that doubles the primitive cell. A point with * is interpolated, which is least sure for the lowest branches, and can make a real mode imaginary, or an imaginary one real. At ζ = 0 the longitudinal modes have their shift for that direction. On a superlattice under 10 Å across, a low mode with * can be off by half or more, as one was in our test of HfVGe. Only the lowest and the highest modes are listed, and … stands for the rest."]}, "run_times": {"this_property": ["r²SCAN single point, 190 runs: from 22 s (42 atoms, 72 k-points) to 2.0 min (84 atoms, 36 k-points) on 16 vCPUs, summing to 3.3 h.", "r²SCAN DFPT permittivity and Born charges with their ground state (42 atoms, 25 k-points, further k-points of its own for the field's response): 30 s on 16 vCPUs (AMD EPYC).", "phonopy, phonon spectrum and thermal properties from given force constants (42 atoms): 24 s on 4 vCPUs (Intel Xeon).", "phonopy, phonon spectrum and thermal properties from given force constants (42 atoms): 1.9 min on 1 vCPU (Intel Xeon).", "phonopy, phonon density of states from given force constants (42 atoms): 27 s on 1 vCPU (Intel Xeon).", "phonopy, phonon dispersion from given force constants (42 atoms): 2 s on 1 vCPU (Intel Xeon).", "Together these used 53 vCPU-hours."]}}